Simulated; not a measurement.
{"formula": "YRhBi2", "space_group": "P4/nmm", "property": "relaxed structure and formation energy", "method": {"name": "r²SCAN+rVV10", "program": "dft"}, "notes": ["A learned potential took the relaxation's first steps, and DFT finished it. No distortion of lower symmetry was looked for, except any that an order of spins or orbitals brings, so the crystal may be unstable against one.", "The values with spin–orbit coupling rest on a further run, with no atom moved and the spins started along c. All the others leave it out. In our tests on four compounds of Pb, formation energies lay 0.12 eV per atom below measured enthalpies on average without the coupling, and 0.03 below with it.", "The hull is built from a list of measured and predicted phases of these elements, in the same method. Most of those were relaxed by a learned potential and then loosely by DFT, which in a few left the potential's cell as it was.", "In our tests the cohesive energies of 22 transition metals missed by 0.4 eV per atom on average, and a compound carries its elements' errors in proportion.", "Without spin–orbit coupling, which lowers free atoms of Tl, Pb, Bi and Po, the cohesive energy is too high.", "The states at the Fermi level are averaged over about 0.1 eV.", "A label such as Bi1 counts that element's sites, in the structure's order.", "The formation energy is relative to hcp Y (ferromagnetic in r²SCAN+rVV10, unlike the real metal; the moments lower that metal by about 40 meV per Y atom), fcc Rh and rhombohedral Bi.", "Our list of phases has no other structure of this formula, so none was compared.", "The magnetic orders were compared without spin–orbit coupling, which is strong on Rh, and can change which is lowest."], "caution": "Some of these results are doubtful; see the notes after them.", "structure": {"origin_choice": 2, "cell": {"a": 4.535, "c": 9.467}, "sites": [["Y", "2c", 0.25, 0.25, 0.2277], ["Rh", "2a", 0.75, 0.25, 0], ["Bi", "2b", 0.75, 0.25, 0.5], ["Bi", "2c", 0.25, 0.25, 0.8352]], "relaxed_in": "r²SCAN+rVV10", "before_relaxation": {"source": "a calculated one from the Alexandria database", "space_group": "P4/nmm", "origin_choice": 2, "cell": {"a": 4.635, "c": 9.362}, "sites": [["Y", "2c", 0.25, 0.25, 0.2236], ["Rh", "2a", 0.75, 0.25, 0], ["Bi", "2b", 0.75, 0.25, 0.5], ["Bi", "2c", 0.25, 0.25, 0.8326]]}}, "values": {"formation_energy_eV_per_atom": -0.639, "energy_above_hull_meV_per_atom": 54, "cohesive_energy_eV_per_atom": 4.45, "band_gap_eV": 0.0, "states_at_fermi_level_per_eV_per_atom": 0.5, "unenhanced_sommerfeld_coefficient_mJ_per_K2_per_mol_of_atoms": 1.19, "density_g_per_cm3": 10.4, "volume_Å3_per_atom": 24.34, "magnetic_order": "ferromagnetic", "kind_of_order_is_decided_in_this_method": false, "net_moment_μB_per_formula_unit": 0.41, "formation_energy_with_spin_orbit_eV_per_atom": -0.602, "band_gap_with_spin_orbit_eV": 0.0, "states_at_fermi_level_with_spin_orbit_per_eV_per_atom": 0.48, "dimensions_of_bonding": 3, "is_polar": false, "nearest_neighbours_Å": {"Rh–Bi": 2.75, "Y–Rh": 3.13, "Bi–Bi": 3.21}, "neighbours": {"Y": "4 Rh at 3.13 Å and 8 Bi (4 at 3.26 and 4 at 3.43 Å) [1 more Bi at 3.72 Å]", "Rh": "4 Bi at 2.75 Å, 4 Y at 3.13 Å and 4 Rh at 3.21 Å", "Bi1": "4 Bi at 3.21 Å and 4 Y at 3.43 Å", "Bi2": "4 Rh at 2.75 Å and 4 Y at 3.26 Å [1 more Y at 3.72 Å]"}, "lowest_mixture_of_other_formulas": [{"formula": "RhBi2", "space_group": "P2_1/c", "share_of_atoms": 0.375, "formation_energy_eV_per_atom": -0.232, "structure_is_from": "the Materials Project"}, {"formula": "YRhBi", "space_group": "F-43m", "share_of_atoms": 0.375, "formation_energy_eV_per_atom": -0.853, "structure_is_from": "our own calculations"}, {"formula": "YBi", "space_group": "Fm-3m", "share_of_atoms": 0.25, "formation_energy_eV_per_atom": -1.141, "structure_is_from": "the Materials Project"}], "energy_above_that_mixture_meV_per_atom": 54}, "notes_on_the_results": {"notes": ["Another state ties with parallel spins, which are shown by convention.", "The magnetic order is undecided, since the lowest states are too close to rank with confidence. DFT often gives a metal weak moments that the real one lacks, so this one's may not be real."], "on_the_method": {"known_error": "On compounds with a large volume per atom in our tests, it missed measured formation enthalpies by 0.06 eV per atom and volumes by 1.7% on average. Its competing phases and elements may have used any of our builds. Put on one zero, their energies agreed within 0.13 meV per atom in nine of ten, but about one magnetic run in fifty ended in another state."}}, "run_times": {"relaxation_and_ground_state": ["The learned potential PET-MAD, first guess at the structure, which DFT may not use (8 atoms): 12 s on 4 vCPUs (Intel Xeon).", "r²SCAN+rVV10 single point, 7 runs (8 atoms): from 10 s (192 k-points, light settings) to 23 s (192 k-points, spin-polarised, light settings) on 4 vCPUs (AMD EPYC), summing to 2.0 min.", "r²SCAN+rVV10 single point, 6 runs (spin-polarised): from 7 s (16 atoms, 98 k-points, light settings) to 20 s (16 atoms, 256 k-points) on 16 vCPUs (AMD EPYC), summing to 80 s.", "r²SCAN+rVV10 relaxation, 3 runs (spin-polarised): from 12 s (8 atoms, 192 k-points, 5 steps) to 40 s (16 atoms, 256 k-points, 3 steps) on 16 vCPUs (AMD EPYC), summing to 70 s.", "r²SCAN+rVV10 single point, 3 runs (16 atoms, spin-polarised, light settings): from 29 s (96 k-points) to 44 s (128 k-points) on 16 vCPUs (AMD EPYC), summing to 1.7 min.", "r²SCAN+rVV10 single point with band energies (8 atoms, 512 k-points, bands at 121 k-points, spin-polarised): 11 s on 16 vCPUs (AMD EPYC).", "r²SCAN+rVV10 single point with density of states (8 atoms, 147 k-points, 1,176-point k-mesh for the density of states, spin-polarised): 11 s on 16 vCPUs (AMD EPYC).", "r²SCAN+rVV10+SOC single point with density of states (8 atoms, 147 k-points, 1,176-point k-mesh for the density of states): 21 s on 16 vCPUs (AMD EPYC).", "Together these used 88 vCPU-minutes."]}}